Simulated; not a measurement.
{"subject": "Diffusion of one Rh adatom at an A step (with a square microfacet) of Zn(0001)", "series": ["Adatoms at an A step (with a square microfacet) of Zn(0001), in which the adatom changes", "Rh adatoms at an A step (with a square microfacet) of metals' close-packed faces, in which the substrate's metal changes"], "substrate": "The cell has Zn₁₀₈ and one adatom, in 7.78 × 18.63 Å at 90°, and is 25.7 Å high. It was cut from the hcp crystal (a = 2.594 Å in r²SCAN+rVV10, and r²SCAN+rVV10's c/a of 1.881), with close-packed rows along x, and its lowest 54 atoms are held. The slab is the vicinal (1 0 -1 8) face, whose straight steps have no kinks and lie only four or five rows apart. The clean slab was relaxed in each semilocal method, also from one random shake, which found nothing lower by over 0.02 eV. No other reconstruction was tried, whatever the real face does.", "method": {"r²SCAN+rVV10": "Plane-wave PAW in the DFT code, with a cutoff of 450 eV (the middle of a smooth one), 4 × 2 k-points shifted off Γ, Gaussian smearing of 0.15 eV extrapolated to zero, and a dipole correction. Sites and saddles were run without spin, unless a test of each found a lower magnetic state. Each site and saddle is converged to 0.03 eV/Å on DFT's own forces, and each saddle's DFT curvature along its path is negative or nearly zero, unless a doubt says otherwise. Forces had an SCF tolerance of 1e-6 eV an atom, which is looser than the default. Each energy had the default, and the program's search for lower electronic states.", "PBEsol": "Converged in the same way at its own lattice constant (+0.1%), with a cutoff of 420 eV. r²SCAN+rVV10's points didn't give its barriers, so it had a search of its own, from those paths.", "RPBE": "Converged in the same way at its own lattice constant (+3.2%), with a cutoff of 420 eV. r²SCAN+rVV10's points didn't give its barriers, so it had a search of its own, from those paths.", "search": "The learned potential PET-MAD-S v1.6.0 and then PET-OMAD-S v1.0.0, corrected to this case's 18 r²SCAN+rVV10 points, proposed the structures. From 18 unlike places it found 2 sites and traced 2 paths between sites. Exchange with the surface's atoms isn't covered. Every energy here is DFT's, but which sites a saddle joins, and the stability of each point in other directions, rest on that corrected potential.", "left_out": "The energies have no zero-point or thermal part, and no spin–orbit coupling. The cell is neutral, and the surface has no defects but those named."}, "known_errors": ["Against 5 measured barriers along steps, r²SCAN+rVV10's median error is 35% (0.27 eV), and against 10 measured Ehrlich–Schwoebel barriers it is 0.15 eV (120% of their mean size), with 0.68 eV the worst. PBEsol's are 39% and 136%, and RPBE's 30% and 98%. Always guessing the median measured value would err by 18% and 0.05 eV (44%), so both miss our marks. It was noticed afterwards that one measured descent probably counts from a trap at the step's brink. Counted so, r²SCAN+rVV10's median error falls to 0.10 eV (85%), which still misses. Real steps have kinks, at which descent can be easier. On flat faces, mostly of metals, r²SCAN+rVV10's barriers have a median error of 26% against 87 measurements, which misses our mark of 20%.", "Against 26 measured adsorption energies of metal atoms, nearly all on metals, r²SCAN+rVV10's median error is 26% (0.53 eV; always guessing the measured median gives 15%), and it binds too strongly in 21. That misses our mark of 10%.", "A harder search from other starts, begun on another potential, was made for 7 random cases of this sort (1 slower one had not ended, and may do worse). It changed none of 27 barriers by over 0.03 eV, and 1 more had a value in only one of the searches. Rearranged structures are only met by chance, and it met one over 0.1 eV below the usual search's lowest in none of those cases.", "In 4 random cases at steps, one more layer with a finer k-mesh and more vacuum changed barriers by a mean of 0.02 eV (4% of their mean size) and at most 0.05 eV, and adsorption energies by a mean of 0.01 eV (1% or less of their mean size) and at most 0.01 eV. It changed one case's Ehrlich–Schwoebel barriers by more, from +0.09 to -0.06 eV by a hop, and from -0.07 to -0.16 by exchange. Wider terraces weren't tried. "], "meanings": "An adsorption energy is from the clean slab and the free atom, and is negative where the atom binds. The terrace's hop runs along the step, between the first and second rows behind the edge's own. A barrier for descending counts from the lowest site at the brink, or from the terrace's if the brink has none. An Ehrlich–Schwoebel barrier is the descent's saddle less that of the terrace's hop. In an exchange the adatom takes the place of an atom of the edge, and pushes it out to the step's foot. Exchange on the terrace and along the foot isn't covered, though on some (100) faces it is the terrace's easier move.", "doubts": ["Some of these results are doubtful; see the notes after them."], "energies_eV": {"barrier for hopping along the step's foot": {"r²SCAN+rVV10": 0.239}, "adsorption energy at the step's foot": {"r²SCAN+rVV10": -5.246, "PBEsol": -5.864, "RPBE": -4.531}, "adsorption energy in the rearranged structure": {"r²SCAN+rVV10": -5.907}}, "not_found": ["r²SCAN+rVV10 has no barrier for hopping on the terrace, as its search found no stable site or no path for that.", "PBEsol has no barrier for hopping on the terrace, as its search found no stable site or no path for that.", "RPBE has no barrier for hopping on the terrace, as its search found no stable site or no path for that.", "The barrier for hopping along the step's foot isn't given in PBEsol, as PBEsol's lowest route runs below the site from which it starts, by 0.14 eV on the corrected potential, so the atom may be trapped on the way. That route's top lies 0.02 eV above the site.", "The barrier for hopping along the step's foot isn't given in RPBE, as RPBE's lowest route runs below the site from which it starts, by 0.23 eV on the corrected potential, so the atom may be trapped on the way. That route's top lies 0.01 eV above the site.", "r²SCAN+rVV10 has no barrier for descending by a hop, as its search found no stable site or no path for that.", "PBEsol has no barrier for descending by a hop, as its search found no stable site or no path for that.", "RPBE has no barrier for descending by a hop, as its search found no stable site or no path for that."], "agreement_between_methods": ["The adsorption energy at the step's foot spans 1.333 eV among these 3 methods, or 26% of their mean size.", "They agree on the sign of each energy that more than one of them gives."], "rates_per_second": {"about": "At 25, 100, 250 and 400 °C, for crossing one copy of that saddle from the site that its barrier counts from, by transition-state theory with no tunnelling or recrossing. The prefactors haven't been checked against measurements, and an error of 0.1 eV in a barrier changes a rate 49-fold at 25 °C and 5.6-fold at 400 °C.", "hopping along the step's foot": {"prefactor": "6.2e12, 7.8e12, 1.1e13, 1.4e13 (assumed to be kT/h, so these rates may be tenfold off or more)", "r²SCAN+rVV10": "5.7e8, 4.6e9, 5.4e10, 2.3e11"}}, "sites_and_saddles_in_r²SCAN+rVV10": {"site at the step's foot": {"nearest_neighbours_A": "1 Zn at 2.31, 1 Zn at 2.41, 1 Zn at 2.62, 1 Zn at 2.64, 1 Zn at 2.67, 1 Zn at 2.68", "distance_beyond_the_edge's_row_A": 1.78, "height_over_the_edge's_row_A": -0.62, "most_displaced_atom_of_the_slab": "Zn, by 0.99 Å, with its neighbours 1 Rh at 2.31, 1 Zn at 2.38, 1 Zn at 2.39 Å", "adatom's_Bader_charge_e": -0.63, "adatom's_Hirshfeld_moment_muB": 0.0, "change_in_the_work_function_eV": 0.02, "atoms_around_the_adatom_A": "Rh 0.00 0.00 0.00; Zn -0.05 0.89 -2.13; Zn -0.06 -2.32 0.62; Zn 2.55 0.26 -0.54; Zn -2.57 0.26 -0.54; Zn 1.25 2.35 -0.14; Zn -1.29 2.35 -0.12; Zn 1.23 -1.61 -1.95; Zn -1.30 -1.63 -1.94; Zn 2.49 -2.04 0.39; Zn -2.62 -2.05 0.38"}, "saddle along the step's foot": {"nearest_neighbours_A": "1 Zn at 2.37, 1 Zn at 2.43, 1 Zn at 2.46, 1 Zn at 2.53, 1 Zn at 2.69, 1 Zn at 2.74", "distance_beyond_the_edge's_row_A": 2.24, "height_over_the_edge's_row_A": -0.38, "most_displaced_atom_of_the_slab": "Zn, by 0.59 Å", "adatom's_Bader_charge_e": -0.59, "adatom's_Hirshfeld_moment_muB": 0.0, "change_in_the_work_function_eV": 0.04, "adatom's_rough_share_of_the_motion_along_the_path": 0.22, "atoms_around_the_adatom_A": "Rh 0.00 0.00 0.00; Zn -0.75 -0.01 -2.25; Zn -0.96 -2.23 -0.03; Zn 2.08 -0.09 -1.32; Zn 0.72 2.13 -1.18; Zn 1.64 -2.12 0.11; Zn -1.83 1.91 -0.70; Zn 0.56 -2.19 -2.43; Zn -3.21 -0.07 -1.60; Zn -2.07 -2.24 -2.55; Zn 3.33 2.11 -1.23; Zn -3.51 -2.18 -0.14"}, "rearranged structure": {"nearest_neighbours_A": "1 Zn at 2.46, 1 Zn at 2.50, 1 Zn at 2.54, 1 Zn at 2.56, 1 Zn at 2.58, 1 Zn at 2.59, 1 Zn at 2.60, 1 Zn at 2.64", "distance_beyond_the_edge's_row_A": 0.1, "height_over_the_edge's_row_A": -0.24, "most_displaced_atom_of_the_slab": "Zn, by 2.51 Å, with its neighbours 1 Rh at 2.46, 1 Zn at 2.56, 1 Zn at 2.59, 1 Zn at 2.64, 1 Zn at 2.69 Å", "adatom's_Bader_charge_e": -0.67, "adatom's_Hirshfeld_moment_muB": 0.0, "change_in_the_work_function_eV": 0.04, "atoms_around_the_adatom_A": "Rh 0.00 0.00 0.00; Zn -1.20 2.01 0.76; Zn 1.28 -0.12 -2.14; Zn -1.40 -0.12 -2.12; Zn 2.51 -0.18 0.43; Zn -1.30 -2.23 -0.02; Zn 1.22 -2.29 0.04; Zn -0.04 2.09 -1.55; Zn -2.62 -0.10 0.37; Zn 2.45 1.95 -0.92; Zn -0.06 -2.33 -2.56; Zn -2.76 2.05 -1.43"}}, "clean_surface": {"work_function_eV": {"r²SCAN+rVV10": 4.3, "PBEsol": 4.27, "RPBE": 3.96}}, "free_atom": {"moment_muB": {"r²SCAN+rVV10": 3.0, "PBEsol": 3.0, "RPBE": 3.0}}, "notes_on_the_results": {"doubts": ["PBEsol converged on a lower minimum than the one given, which the search's last paths don't include, so it may have missed a lower site.", "The search met a structure in which the atom has gone beneath the surface, or displaced or reacted with its atoms, and which is 0.66 eV lower in r²SCAN+rVV10, 0.91 eV lower in PBEsol and 0.44 eV lower in RPBE. So any barriers are those of a metastable adatom, and the barrier to that structure, which wasn't calculated, may be lower.", "At the site at the step's foot one of the slab's atoms has moved by 1.0 Å, so the adatom is partly embedded or the surface has buckled under it."]}, "run_times": ["r²SCAN+rVV10 relaxation of a bulk metal in the DFT code (2 atoms): 10 s on 8 vCPUs (AMD EPYC).", "r²SCAN+rVV10 relaxation of a clean slab (108 atoms): 30 s on one H100.", "search for sites and paths on the learned potential PET-MAD-S v1.6.0 (109 atoms): 686 s on 8 vCPUs (AMD EPYC).", "r²SCAN+rVV10 single points that steer the search in the DFT code, 4 runs (109 atoms): 20 to 23 s each on one H100.", "search for sites and paths on the learned potential PET-OMAD-S v1.0.0, corrected to the DFT points so far, 8 runs (109 atoms): 140 to 363 s each on 8 vCPUs (AMD EPYC, Intel Xeon).", "r²SCAN+rVV10 points that settle a minimum, and its search for lower states, in the DFT code, 2 runs (109 atoms): 35 to 42 s each on one H100.", "r²SCAN+rVV10 points that settle a saddle, and its search for lower states, in the DFT code (109 atoms): 40 s on one H100.", "r²SCAN+rVV10 single point of a clean slab, with the search for lower states, in the DFT code (108 atoms): 27 s on one H100.", "r²SCAN+rVV10 states of a free atom in the DFT code (1 atoms): 35 s on 8 vCPUs (AMD EPYC).", "PBEsol relaxation of a bulk metal in the DFT code (2 atoms): 8 s on 8 vCPUs (AMD EPYC).", "PBEsol relaxation of a clean slab, 2 runs (108 atoms): 9 to 20 s each on one H100.", "PBEsol single point of a clean slab, with the search for lower states, in the DFT code (108 atoms): 20 s on one H100.", "PBEsol states of a free atom in the DFT code (1 atoms): 15 s on 8 vCPUs (AMD EPYC).", "PBEsol points that settle a minimum, and its search for lower states, in the DFT code, 3 runs (109 atoms): 34 to 44 s each on one H100.", "PBEsol points that settle a saddle, and its search for lower states, in the DFT code, 2 runs (109 atoms): 36 to 42 s each on one H100.", "PBEsol single points that steer the search in the DFT code, 2 runs (109 atoms): 11 to 12 s each on one H100.", "RPBE relaxation of a bulk metal in the DFT code (2 atoms): 8 s on 8 vCPUs (AMD EPYC).", "RPBE relaxation of a clean slab, 2 runs (108 atoms): 11 to 21 s each on one H100.", "RPBE single point of a clean slab, with the search for lower states, in the DFT code (108 atoms): 20 s on one H100.", "RPBE states of a free atom in the DFT code (1 atoms): 13 s on 8 vCPUs (AMD EPYC).", "RPBE points that settle a minimum, and its search for lower states, in the DFT code, 2 runs (109 atoms): 27 to 45 s each on one H100.", "RPBE points that settle a saddle, and its search for lower states, in the DFT code (109 atoms): 52 s on one H100.", "RPBE single points that steer the search in the DFT code (109 atoms): 9 s on one H100.", "search for sites and paths on the learned potential PET-OMat-S v1.0.0, corrected to the DFT points so far, 2 runs (109 atoms): 140 to 242 s each on 8 vCPUs (AMD EPYC, Intel Xeon)."]}